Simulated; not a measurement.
{"formula": "EuGd2O4", "space_group": "Fd-3m", "property": "magnetic ordering temperature, exchange couplings and magnons", "method": {"name": "r²SCAN+U (U = 5.4 eV on Eu and 6.6 eV on Gd) linear response, with a classical Monte Carlo", "program": "The DFT code and UppASD 6.0.2", "known_error": "It gave 0.5 to 2.9 times the measured one, and came within a quarter for none."}, "notes": ["These values belong to the calculated collinear order, which may well not be the real one, and another order would have others.", "The spins are turned slightly, with all the electrons free to relax, and the energy is mapped on E = −Σ J e·e over pairs of unit vectors, so a positive J favours parallel spins.", "The model leaves out anisotropy, which can hold a collinear order against a small gain.", "The Curie–Weiss temperature is much rougher than an ordering temperature, and can have the wrong sign where couplings compete.", "A coupling's neighbours are the number of such pairs that an atom of its first site has, on average.", "With the same couplings, quantum spins S would have mean-field and Curie–Weiss temperatures (S + 1)/S times as large as these classical ones.", "The model leaves out the spins' dipolar energy, which matters where they order at a few kelvin.", "With a U the couplings and magnons may still be too strong. Classical spins order too low, which can hide that in the temperature.", "The remaining notes are on the crystal's structure and ground state.", "r²SCAN can make the volume of a compound of divalent Eu 5% too small.", "r²SCAN puts europium's filled 4f states too high, so the real gap may be much wider than r²SCAN's.", "r²SCAN can choose the wrong magnetic order, or give one to a crystal that really has none."], "caution": "Some of these results are doubtful; see the notes after them.", "values": {"neel_temperature_K": null, "mean_field_temperature_K": null, "curie_weiss_temperature_K": 3.1, "model_keeps_the_order": false, "magnon_bandwidth_meV": null, "mean_spins_with_what_they_induce_μB": {"Eu": 7.0, "Gd": 7.0}, "chief_couplings": [{"pair": "Gd–Gd", "distance_Å": 3.49, "neighbours": 6, "spins": "67% opposed", "J_meV": -0.14}, {"pair": "Eu–Gd", "distance_Å": 4.09, "neighbours": 12, "spins": "half opposed", "J_meV": 0.11}, {"pair": "Eu–Gd", "distance_Å": 6.41, "neighbours": 16, "spins": "half opposed", "J_meV": 0.02}, {"pair": "Eu–Eu", "distance_Å": 4.27, "neighbours": 4, "spins": "opposed", "J_meV": 0.12}]}, "structure": {"origin_choice": 2, "cell": {"a": 9.862}, "sites": [["Eu", "8a", 0.125, 0.125, 0.125], ["Gd", "16d", 0.5, 0.5, 0.5], ["O", "32e", 0.2647, 0.2647, 0.2647]], "relaxed_in": "r²SCAN", "starting_structure": "a calculated one from the Open Quantum Materials Database"}, "ground_state": {"method": "r²SCAN", "program": "dft", "energy_above_hull_meV_per_atom": 36, "magnetic_order": "antiferromagnetic", "kind_of_order_is_decided_in_this_method": false}, "notes_on_the_results": {"notes": ["Europium's couplings are weak, so they can be sensitive to the PAW data, to the U, and to the orbitals on which that acts, which here are orthogonalised pseudo-atomic ones.", "In this calculation it is an insulator.", "All of one atom's couplings add up to: Eu −0.55, Gd +0.30 meV. In such a sum each counts as positive where it favours this order. The model fades them out between 7 and 14 Å, and each sum is of the faded ones, though the chief couplings are given whole. In the model, parallel spins lie 0.39 meV per spin below this order, with the structure held.", "Cooled in UppASD, the model ends in a spiral or canted state, 0.40 meV per spin below this order. That gain is 97.5% of the cooled state's energy. In that state the Gd–Gd pairs at 3.49 Å that are opposed in this order have a mean cosine of +0.42, and the Eu–Gd pairs at 4.09 Å that are opposed in this order have a mean cosine of +0.83.", "In a classical Monte Carlo (UppASD) the cooled state orders at 3.5 K, against 4.6 K in mean field. Since that state isn't the collinear order that was calculated, neither of its temperatures is given as a value. Couplings from small turns may not hold so far from the calculated order, so they suggest only that turning some spins would lower it.", "The response is on a k-mesh of 125 points, with a smearing of 0.05 eV.", "The remaining notes are on the crystal's structure and ground state.", "Another structure of this formula, one built by analogy with a form of EuY₂O₄, in space group Pnma, lies 12 meV per atom below the crystal.", "The magnetic order is undecided, since the lowest states are too close to rank with confidence.", "The gap depends on the order: in r²SCAN and on the same k-points, another state, with a net moment of 7.0 μB per formula unit, has a gap that is 0.15 eV narrower."]}, "run_times": {"this_property": ["r²SCAN+U single point (14 atoms, 4×4×4 k-mesh, spin-polarised, light settings): 34 s on 4 vCPUs (Intel Xeon).", "r²SCAN+U single point with exchange couplings (14 atoms, 5×5×5 k-mesh, spin-polarised): 20 min on 16 vCPUs (Intel Xeon).", "UppASD, classical Heisenberg Monte Carlo temperature scan with the model's ground state (6 spins and 870 couplings per cell, supercells of some thousands of spins): 2.5 min on 2 vCPUs (AMD EPYC).", "Together these used 5.6 vCPU-hours."]}}